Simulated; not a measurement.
{"formula": "RbGdTeSe", "space_group": "R3m", "property": "band gap", "method": {"name": "HSE06, without phonons or spin–orbit coupling, but for the values that name the coupling", "program": "dft", "known_error": "In our tests on 150 semiconductors to which it gave 1 to 4 eV, HSE06 missed the measured gap by 0.3 eV on average, and was up to about 1 eV too narrow in ionic ones."}, "notes": ["Whether the gap is direct is judged in the zone of the magnetic cell, which is twice as large as the crystal's primitive cell and folds its bands.", "That is with the moments along c, and is only an estimate, since a magnet's band edges may be other states in the two methods.", "The remaining notes are on the crystal's structure and ground state.", "r²SCAN+rVV10 can choose the wrong magnetic order, or give one to a crystal that really has none."], "structure": {"cell": {"a": 4.375, "c": 24.559}, "sites": [["Rb", "3a", 0, 0, 0], ["Gd", "3a", 0, 0, 0.49], ["Te", "3a", 0, 0, 0.23], ["Se", "3a", 0, 0, 0.7626]], "relaxed_in": "r²SCAN+rVV10", "starting_structure": "a calculated one from the Open Quantum Materials Database"}, "values": {"band_gap_eV": 2.1, "gap_type": "indirect", "least_direct_gap_eV": 2.21, "band_gap_with_spin_orbit_eV": 1.87}, "ground_state": {"method": "r²SCAN+rVV10", "program": "dft", "energy_above_hull_meV_per_atom": 13, "band_gap_eV": 1.73, "band_gap_with_spin_orbit_eV": 1.51, "magnetic_order": "antiferromagnetic"}, "notes_on_the_results": {"notes": ["The gap with spin–orbit coupling is HSE06's, less the 0.23 eV that the coupling takes from the gap in r²SCAN+rVV10 on this structure."]}, "run_times": {"this_property": ["HSE06 single point with band energies (8 atoms, 30 k-points, bands at 5 k-points, spin-polarised): 32 s on 16 vCPUs (AMD EPYC).", "PBEsol+U single point (8 atoms, 12 k-points, spin-polarised): 16 s on 4 vCPUs (Intel Xeon).", "HSE06 single point (8 atoms, 30 k-points, spin-polarised): 19 s on 16 vCPUs (Intel Xeon).", "Together these used 15 vCPU-minutes."]}}